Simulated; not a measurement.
{"formula": "ZnGe(SO4)3", "space_group": "R3c", "property": "infrared spectrum", "method": {"name": "r²SCAN, from the harmonic vibrations at Γ and the Born charges", "program": "dft", "known_error": "In our tests of r²SCAN on 200 measured infrared and Raman lines of 41 crystals, half of the frequencies were within 1.6% and nine in ten within 7%, soft ones worst, but no intensity was compared with a measurement."}, "notes": ["By symmetry, the optical modes are 16A1 + 33E, seen in both Raman and infrared spectra; and 17A2, seen in neither.", "Only a few kinds of bond are examined in naming a mode's motion, so it may also stretch others.", "The lines are at their harmonic, transverse frequencies. Stability away from Γ wasn't calculated. Intensities are areas, averaged over directions and for a mole of the formula as it's written. A relative one has the largest as 100, and is null where symmetry forbids the line. Brackets give the direction of the field that is absorbed. Only the main shares of the kinetic energy are given.", "The remaining notes are on the crystal's structure and ground state.", "The gap in r²SCAN is typically 20 to 30% too narrow, by our tests."], "caution": "The crystal's structure or ground state is in some doubt; see the notes after the results.", "structure": {"cell": {"a": 7.963, "c": 23.209}, "sites": [["Zn", "6a", 0, 0, 0.0047], ["Ge", "6a", 0, 0, 0.1988], ["S", "18b", 0.0545, 0.3668, 0.2712], ["O", "18b", 0.0791, 0.2276, 0.5623], ["O", "18b", 0.0938, 0.2137, 0.2485], ["O", "18b", 0.0953, 0.478, 0.6231], ["O", "18b", 0.1925, 0.4379, 0.3225]], "relaxed_in": "r²SCAN", "starting_structure": "a calculated one from the Materials Project"}, "values": {"infrared_active_lines": 49, "strongest_line_cm-1": 952, "its_intensity_km_per_mol": 2078, "total_intensity_km_per_mol": 13086, "highest_polar_longitudinal_frequency_cm-1": 1316, "lines": [{"frequency_cm-1": 62, "symmetry": "E (⊥ c)", "relative_intensity": 0, "raman_active": true, "kinetic_energy": "O 81%, S 18%", "motion": "shifts SO₄ groups"}, {"frequency_cm-1": 89, "symmetry": "E (⊥ c)", "relative_intensity": 0, "raman_active": true, "kinetic_energy": "O 70%, Zn 28%", "motion": "turns SO₄ groups"}, {"frequency_cm-1": 104, "symmetry": "A1 (∥ c)", "relative_intensity": 0, "raman_active": true, "kinetic_energy": "O 53%, S 23%, Zn 21%", "motion": "shifts SO₄ groups"}, {"frequency_cm-1": 105, "symmetry": "A2", "relative_intensity": null, "raman_active": false, "kinetic_energy": "O 64%, Zn 32%", "motion": "turns SO₄ groups"}, {"frequency_cm-1": 122, "symmetry": "E (⊥ c)", "relative_intensity": 0, "raman_active": true, "kinetic_energy": "O 51%, Zn 28%"}, {"frequency_cm-1": 132, "symmetry": "A1 (∥ c)", "relative_intensity": 0, "raman_active": true, "kinetic_energy": "O 54%, Zn 24%, Ge 18%"}, {"frequency_cm-1": 135, "symmetry": "E (⊥ c)", "relative_intensity": 3, "raman_active": true, "kinetic_energy": "O 67%, Zn 17%, S 15%"}, {"frequency_cm-1": 148, "symmetry": "E (⊥ c)", "relative_intensity": 0, "raman_active": true, "kinetic_energy": "O 57%, Zn 27%"}, {"frequency_cm-1": 152, "symmetry": "E (⊥ c)", "relative_intensity": 0, "raman_active": true, "kinetic_energy": "O 68%, Zn 17%"}, {"frequency_cm-1": 153, "symmetry": "A2", "relative_intensity": null, "raman_active": false, "kinetic_energy": "O 50%, Zn 25%, S 19%"}, {"frequency_cm-1": 176, "symmetry": "E (⊥ c)", "relative_intensity": 2, "raman_active": true, "kinetic_energy": "O 72%", "motion": "turns SO₄ groups"}, {"frequency_cm-1": 186, "symmetry": "E (⊥ c)", "relative_intensity": 0, "raman_active": true, "kinetic_energy": "O 78%"}, {"frequency_cm-1": 189, "symmetry": "A2", "relative_intensity": null, "raman_active": false, "kinetic_energy": "O 81%", "motion": "turns SO₄ groups"}, {"frequency_cm-1": 193, "symmetry": "A1 (∥ c)", "relative_intensity": 2, "raman_active": true, "kinetic_energy": "O 71%, S 16%"}, {"frequency_cm-1": 198, "symmetry": "A1 (∥ c)", "relative_intensity": 8, "raman_active": true, "kinetic_energy": "O 69%"}, {"frequency_cm-1": 205, "symmetry": "E (⊥ c)", "relative_intensity": 14, "raman_active": true, "kinetic_energy": "O 56%, Zn 25%"}, {"frequency_cm-1": 206, "symmetry": "A2", "relative_intensity": null, "raman_active": false, "kinetic_energy": "O 63%, Zn 23%"}, {"frequency_cm-1": 220, "symmetry": "E (⊥ c)", "relative_intensity": 8, "raman_active": true, "kinetic_energy": "O 67%, Ge 20%"}, {"frequency_cm-1": 228, "symmetry": "A1 (∥ c)", "relative_intensity": 19, "raman_active": true, "kinetic_energy": "O 69%, Ge 26%", "motion": "turns SO₄ groups"}, {"frequency_cm-1": 233, "symmetry": "E (⊥ c)", "relative_intensity": 7, "raman_active": true, "kinetic_energy": "O 67%, S 17%", "motion": "shifts SO₄ groups"}, {"frequency_cm-1": 235, "symmetry": "A2", "relative_intensity": null, "raman_active": false, "kinetic_energy": "O 89%", "motion": "turns SO₄ groups"}, {"frequency_cm-1": 262, "symmetry": "E (⊥ c)", "relative_intensity": 10, "raman_active": true, "kinetic_energy": "O 58%, S 16%", "motion": "shifts SO₄ groups"}, {"frequency_cm-1": 268, "symmetry": "A1 (∥ c)", "relative_intensity": 0, "raman_active": true, "kinetic_energy": "O 82%", "motion": "turns SO₄ groups"}, {"frequency_cm-1": 272, "symmetry": "A2", "relative_intensity": null, "raman_active": false, "kinetic_energy": "O 62%, S 28%", "motion": "shifts SO₄ groups"}, {"frequency_cm-1": 287, "symmetry": "E (⊥ c)", "relative_intensity": 2, "raman_active": true, "kinetic_energy": "Ge 54%, O 36%"}, {"frequency_cm-1": 287, "symmetry": "A2", "relative_intensity": null, "raman_active": false, "kinetic_energy": "Ge 65%, O 22%"}, {"frequency_cm-1": 336, "symmetry": "E (⊥ c)", "relative_intensity": 0, "raman_active": true, "kinetic_energy": "O 90%", "motion": "turns SO₄ groups"}, {"frequency_cm-1": 369, "symmetry": "A2", "relative_intensity": null, "raman_active": false, "kinetic_energy": "O 87%"}, {"frequency_cm-1": 394, "symmetry": "A1 (∥ c)", "relative_intensity": 18, "raman_active": true, "kinetic_energy": "O 74%, Ge 21%", "motion": "stretches Ge–O"}, {"frequency_cm-1": 401, "symmetry": "E (⊥ c)", "relative_intensity": 2, "raman_active": true, "kinetic_energy": "O 94%", "motion": "bends SO₄ groups"}, {"frequency_cm-1": 409, "symmetry": "E (⊥ c)", "relative_intensity": 21, "raman_active": true, "kinetic_energy": "O 77%, Ge 18%"}, {"frequency_cm-1": 427, "symmetry": "E (⊥ c)", "relative_intensity": 0, "raman_active": true, "kinetic_energy": "O 98%", "motion": "bends SO₄ groups"}, {"frequency_cm-1": 441, "symmetry": "A2", "relative_intensity": null, "raman_active": false, "kinetic_energy": "O 91%", "motion": "bends SO₄ groups"}, {"frequency_cm-1": 446, "symmetry": "A1 (∥ c)", "relative_intensity": 1, "raman_active": true, "kinetic_energy": "O 99%", "motion": "bends SO₄ groups"}, {"frequency_cm-1": 476, "symmetry": "E (⊥ c)", "relative_intensity": 0, "raman_active": true, "kinetic_energy": "O 98%", "motion": "bends SO₄ groups"}, {"frequency_cm-1": 481, "symmetry": "E (⊥ c)", "relative_intensity": 0, "raman_active": true, "kinetic_energy": "O 95%", "motion": "bends SO₄ groups"}, {"frequency_cm-1": 483, "symmetry": "A1 (∥ c)", "relative_intensity": 0, "raman_active": true, "kinetic_energy": "O 96%", "motion": "bends SO₄ groups"}, {"frequency_cm-1": 493, "symmetry": "A2", "relative_intensity": null, "raman_active": false, "kinetic_energy": "O 97%", "motion": "bends SO₄ groups"}, {"frequency_cm-1": 562, "symmetry": "E (⊥ c)", "relative_intensity": 4, "raman_active": true, "kinetic_energy": "O 75%, S 25%", "motion": "bends SO₄ groups"}, {"frequency_cm-1": 570, "symmetry": "E (⊥ c)", "relative_intensity": 13, "raman_active": true, "kinetic_energy": "O 74%, S 25%", "motion": "bends SO₄ groups"}, {"frequency_cm-1": 573, "symmetry": "A1 (∥ c)", "relative_intensity": 2, "raman_active": true, "kinetic_energy": "O 76%, S 22%", "motion": "bends SO₄ groups"}, {"frequency_cm-1": 583, "symmetry": "A2", "relative_intensity": null, "raman_active": false, "kinetic_energy": "O 77%, S 23%", "motion": "bends SO₄ groups"}, {"frequency_cm-1": 596, "symmetry": "E (⊥ c)", "relative_intensity": 0, "raman_active": true, "kinetic_energy": "O 70%, S 29%", "motion": "bends SO₄ groups"}, {"frequency_cm-1": 613, "symmetry": "A1 (∥ c)", "relative_intensity": 0, "raman_active": true, "kinetic_energy": "O 64%, S 31%", "motion": "bends SO₄ groups"}, {"frequency_cm-1": 615, "symmetry": "E (⊥ c)", "relative_intensity": 0, "raman_active": true, "kinetic_energy": "O 61%, S 34%", "motion": "bends SO₄ groups"}, {"frequency_cm-1": 618, "symmetry": "A2", "relative_intensity": null, "raman_active": false, "kinetic_energy": "O 65%, S 35%", "motion": "bends SO₄ groups"}, {"frequency_cm-1": 657, "symmetry": "A1 (∥ c)", "relative_intensity": 3, "raman_active": true, "kinetic_energy": "O 69%, S 31%", "motion": "bends SO₄ groups"}, {"frequency_cm-1": 665, "symmetry": "E (⊥ c)", "relative_intensity": 2, "raman_active": true, "kinetic_energy": "O 71%, S 27%", "motion": "bends SO₄ groups"}, {"frequency_cm-1": 673, "symmetry": "A2", "relative_intensity": null, "raman_active": false, "kinetic_energy": "O 68%, S 27%", "motion": "bends SO₄ groups"}, {"frequency_cm-1": 673, "symmetry": "E (⊥ c)", "relative_intensity": 10, "raman_active": true, "kinetic_energy": "O 71%, S 26%", "motion": "bends SO₄ groups"}, {"frequency_cm-1": 883, "symmetry": "E (⊥ c)", "relative_intensity": 1, "raman_active": true, "kinetic_energy": "O 59%, S 41%", "motion": "stretches S–O antisymmetrically"}, {"frequency_cm-1": 947, "symmetry": "E (⊥ c)", "relative_intensity": 71, "raman_active": true, "kinetic_energy": "O 71%, S 29%", "motion": "stretches S–O antisymmetrically"}, {"frequency_cm-1": 952, "symmetry": "A1 (∥ c)", "relative_intensity": 100, "raman_active": true, "kinetic_energy": "O 62%, S 38%", "motion": "stretches S–O antisymmetrically"}, {"frequency_cm-1": 1015, "symmetry": "A2", "relative_intensity": null, "raman_active": false, "kinetic_energy": "O 90%", "motion": "stretches S–O"}, {"frequency_cm-1": 1033, "symmetry": "E (⊥ c)", "relative_intensity": 78, "raman_active": true, "kinetic_energy": "O 85%", "motion": "stretches S–O"}, {"frequency_cm-1": 1036, "symmetry": "E (⊥ c)", "relative_intensity": 0, "raman_active": true, "kinetic_energy": "O 87%", "motion": "stretches S–O"}, {"frequency_cm-1": 1083, "symmetry": "A1 (∥ c)", "relative_intensity": 10, "raman_active": true, "kinetic_energy": "O 96%", "motion": "stretches S–O"}, {"frequency_cm-1": 1160, "symmetry": "E (⊥ c)", "relative_intensity": 35, "raman_active": true, "kinetic_energy": "O 68%, S 32%", "motion": "stretches S–O antisymmetrically"}, {"frequency_cm-1": 1162, "symmetry": "A2", "relative_intensity": null, "raman_active": false, "kinetic_energy": "O 71%, S 28%", "motion": "stretches S–O antisymmetrically"}, {"frequency_cm-1": 1176, "symmetry": "E (⊥ c)", "relative_intensity": 65, "raman_active": true, "kinetic_energy": "O 69%, S 31%", "motion": "stretches S–O antisymmetrically"}, {"frequency_cm-1": 1191, "symmetry": "A2", "relative_intensity": null, "raman_active": false, "kinetic_energy": "O 64%, S 36%", "motion": "stretches S–O antisymmetrically"}, {"frequency_cm-1": 1230, "symmetry": "E (⊥ c)", "relative_intensity": 21, "raman_active": true, "kinetic_energy": "O 55%, S 45%", "motion": "stretches S–O antisymmetrically"}, {"frequency_cm-1": 1258, "symmetry": "A1 (∥ c)", "relative_intensity": 2, "raman_active": true, "kinetic_energy": "O 65%, S 35%", "motion": "stretches S–O antisymmetrically"}, {"frequency_cm-1": 1265, "symmetry": "A1 (∥ c)", "relative_intensity": 48, "raman_active": true, "kinetic_energy": "O 56%, S 44%", "motion": "stretches S–O antisymmetrically"}, {"frequency_cm-1": 1273, "symmetry": "E (⊥ c)", "relative_intensity": 43, "raman_active": true, "kinetic_energy": "O 57%, S 43%", "motion": "stretches S–O antisymmetrically"}, {"frequency_cm-1": 1352, "symmetry": "A2", "relative_intensity": null, "raman_active": false, "kinetic_energy": "O 57%, S 43%", "motion": "stretches S–O antisymmetrically"}]}, "ground_state": {"method": "r²SCAN", "program": "dft", "energy_above_hull_meV_per_atom": 3, "magnetic_order": "none"}, "notes_on_the_results": {"notes": ["The Born charges, as means over directions and each element's atoms, are 2.61 for Zn, 4.67 for Ge, 3.91 for S and −1.58 for O. A line's dipole needn't follow from the mean Born charges, since their principal values run from −3.54 to −0.78 for O.", "The remaining notes are on the crystal's structure and ground state.", "The crystal's relaxation moved far from the starting structure."]}, "run_times": {"this_property": ["r²SCAN DFPT Γ-point phonons, permittivity and Born charges with their ground state (34 atoms, 25 k-points, further k-points of its own for the field's response): 3.8 min on 16 vCPUs (Intel Xeon)."]}}